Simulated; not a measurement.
{"formula": "InHf4N2S", "space_group": "P-6m2", "property": "electric field gradients and quadrupole couplings", "method": {"name": "r²SCAN", "program": "dft", "known_error": "In our tests on 74 crystals, 83 quadrupole couplings of various elements lay typically 10% from the measured ones, and within 25% four times in five, though small ones can be far off."}, "notes": ["The gradients are for atoms at rest. Vzz is the tensor's principal value of largest size. A coupling is the size of eQVzz/h, for the isotope's tabulated quadrupole moment Q (Stone, IAEA, INDC(NDS)-0833, 2021). A site's number counts its element's sites in the structure's order.", "Spin–orbit coupling is left out, which can move the gradients at and beside In and Hf. In our tests it moved some heavy elements' by next to nothing, and Bi's in Bi₂Se₃ by over half."], "caution": "Some of these results are doubtful; see the notes after them.", "structure": {"cell": {"a": 3.285, "c": 13.296}, "sites": [["In", "1a", 0, 0, 0], ["Hf", "2g", 0, 0, 0.3647], ["Hf", "2h", "1/3", "2/3", 0.182], ["N", "2i", "2/3", "1/3", 0.2709], ["S", "1d", "1/3", "2/3", 0.5]], "relaxed_in": "r²SCAN", "starting_structure": "a calculated one from the Open Quantum Materials Database"}, "values": {"sites": {"In": {"Vzz_1e21_V_per_m2": -22.4, "asymmetry": 0.0, "Vzz_axis": "along c", "isotope": "115In", "quadrupole_coupling_size_MHz": 418, "highest_NQR_line_MHz": 69.7}, "Hf1": {"Vzz_1e21_V_per_m2": 1.26, "asymmetry": 0.0, "isotope": "177Hf", "quadrupole_coupling_size_MHz": 102, "highest_NQR_line_MHz": 22.0}, "Hf2": {"Vzz_1e21_V_per_m2": 8.07, "asymmetry": 0.0, "isotope": "177Hf", "quadrupole_coupling_size_MHz": 657, "highest_NQR_line_MHz": 141}, "N": {"Vzz_1e21_V_per_m2": -0.03}, "S": {"Vzz_1e21_V_per_m2": 5.28, "asymmetry": 0.0, "isotope": "33S", "quadrupole_coupling_size_MHz": 8.87, "highest_NQR_line_MHz": 4.43}}}, "ground_state": {"method": "r²SCAN", "program": "dft", "energy_above_hull_meV_per_atom": 77, "magnetic_order": "none"}, "notes_on_the_results": {"notes": ["By Löwdin's projections, In's p orbital along the axis of Vzz holds 1.04 electrons, and the two across it 0.65 each on average. These counts move charge from anions to cations, so they compare only between sites with like neighbours, and to about 0.03 electron. In our tests such counts followed large changes of a gradient, but not always those of about 10%.", "At Hf1, Hf2, N and S, a coarser mesh of k-points may change the gradient by up to a quarter, or by 0.04 × 10²¹ V/m² where it is small.", "At N the asymmetry comes out as 0.00, and 14N's coupling and highest NQR line as 0.013 and 0.01 MHz. Only Vzz is given as a value, and it shows only that the gradient is near zero, since in a metal so small a one may be mostly the k-mesh's noise."]}, "run_times": {"this_property": ["r²SCAN single point with electric field gradients (8 atoms, 4,375 k-points): 23 s on 16 vCPUs (AMD EPYC).", "r²SCAN single point with electric field gradients (8 atoms, 1,805 k-points): 26 s on 4 vCPUs (AMD EPYC).", "r²SCAN single point (8 atoms, 900 k-points): 54 s on 4 vCPUs (Intel Xeon).", "Together these used 11 vCPU-minutes."]}}